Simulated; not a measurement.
{"material": "amorphous Ge₆Te₈₃Se₁₁", "family": "selector and phase-change alloys", "design": {"base": "Te", "second": "Se", "second_percent": 11, "third": "Ge", "third_percent": 6, "fourth": null, "fourth_percent": 0}, "nominal_atomic_percent": {"Ge": 6.0, "Se": 11.0, "Te": 83.0}, "method": "One cell of this glass. A learned potential (a NEP) made a melt of about 100 atoms at 1400 K. The DFT code then cooled it on r²SCAN+rVV10's own forces, from 1200 to 300 K at 14 K/ps under 0.3 GPa, at Γ, with large-core PAW datasets, a cutoff of 300 eV, a smearing of 0.15 eV, steps of 10 fs and a loose convergence of the electrons. It then relaxed the atoms and the volume at 0 K, with its usual datasets. One cell's values scatter about the glass's. The load was chosen to bring six trial glasses near their measured densities when a learned potential cooled them. So fast a quench leaves more disorder than a real glass has, and the composition may really crystallise or unmix. The DFT code calculated the cells in r²SCAN+rVV10 at Γ, without spin. A cell counts as relaxed if no force is over 0.15 eV/Å. A learned potential proposes how the ions follow a strain or a field, and directions in which it slides are pinned. That can leave one cell's modulus a fifth too high. The moduli are Voigt's averages, an upper bound. Neighbours are counted within 0.4 Å of the sum of their covalent radii but not across four-membered rings, and their means are over the atoms. The mean bond length averages each kind of bond's median. The formation energy is from the elements' crystals, in the same build and at the same cutoff but on their own k-meshes, with no correction. The electrons' responses are plain r²SCAN's. ε∞ and the Born charges are by perturbation theory, on a shifted 2×2×2 mesh. The spectrum is the DFT code's, of independent electrons on a 2×2×2 mesh, with the empty bands raised by HSE06's shift. Tauc's line is fitted where α is 100,000 to 400,000 per cm. The index is at 1550 nm, from that spectrum alone. The index leaves out the defects' absorption, below the Tauc gap or under 0.25 eV in r²SCAN. From that cut up to the foot of the range of Tauc's fit, or to 0.2 eV above the cut if that is higher, ε₂ is capped by a curve of Tauc's form, (1 − cut/E)², which is scaled to meet the spectrum there, so that ε₂ falls to zero with no step. That shape is a choice. The cut, and the share of ε₂ that the cap keeps, are the whole glass's. A nearly gapless cell's index can be a fifth from the others'.", "check_against_measurements": "None of these values has been checked against measurements.", "atoms_in_the_cell": {"Ge": 6, "Se": 11, "Te": 83}, "density_g_per_cm3": 5.45, "youngs_modulus_gpa": null, "mean_coordination": 2.22, "mean_bond_length_angstrom": 2.733, "formation_energy_ev_per_atom": 0.096, "static_dielectric_constant": 31.157, "refractive_index": 4.268, "tauc_gap_ev": 0.837, "bulk_modulus_gpa": null, "shear_modulus_gpa": null, "electronic_dielectric_constant": 16.092, "hse06_gap_between_levels_at_gamma_ev": 0.857, "failures": [], "structure_relaxed_by_dft": {"cubic_cell_side_angstrom": 15.361, "positions_angstrom": {"Ge": [[6.583, 2.952, 9.939], [3.598, 0.072, 9.828], [11.692, 11.794, 15.147], [12.987, 15.16, 1.284], [8.895, 11.874, 12.51], [1.721, 10.796, 6.644]], "Se": [[1.123, 9.396, 14.887], [1.812, 1.25, 6.112], [7.317, 10.829, 11.026], [4.464, 2.283, 10.786], [0.655, 6.711, 11.103], [15.258, 7.417, 6.543], [4.703, 11.115, 8.055], [4.14, 13.663, 6.088], [5.286, 13.839, 10.704], [1.448, 9.566, 3.104], [6.63, 4.81, 2.018]], "Te": [[13.664, 7.823, 10.521], [8.046, 11.942, 7.778], [8.968, 4.013, 3.014], [1.637, 6.373, 14.058], [9.495, 14.899, 9.812], [0.768, 5.066, 7.337], [7.472, 13.304, 14.166], [5.012, 9.24, 1.025], [13.817, 10.368, 11.819], [6.573, 5.419, 9.163], [8.311, 2.788, 6.108], [8.257, 6.72, 5.489], [1.559, 9.075, 8.649], [11.093, 1.674, 10.83], [1.052, 1.854, 14.498], [10.559, 8.45, 9.563], [9.265, 9.235, 4.807], [12.735, 7.511, 7.07], [4.633, 10.077, 13.781], [10.844, 13.451, 1.639], [3.366, 10.084, 4.708], [8.972, 1.349, 2.187], [8.134, 3.345, 12.044], [6.165, 6.306, 14.691], [10.006, 10.08, 14.045], [9.914, 5.787, 15.132], [6.481, 9.43, 7.321], [9.176, 9.351, 2.063], [0.996, 6.978, 2.997], [5.766, 1.451, 4.013], [0.834, 2.368, 3.514], [10.417, 0.434, 13.883], [7.304, 1.148, 8.193], [3.921, 2.593, 6.026], [12.49, 1.171, 5.196], [14.197, 11.646, 8.155], [12.168, 5.768, 1.303], [13.104, 13.3, 13.448], [14.936, 13.788, 0.129], [14.192, 8.397, 15.329], [2.997, 6.282, 1.213], [15.234, 3.516, 1.062], [7.423, 13.171, 5.4], [2.652, 0.522, 1.385], [3.604, 12.317, 2.125], [11.99, 3.181, 3.086], [13.013, 14.161, 8.157], [4.993, 2.75, 1.77], [12.051, 7.109, 4.316], [5.634, 6.314, 4.701], [4.316, 14.059, 0.01], [6.943, 10.959, 2.026], [5.261, 7.727, 12.407], [14.964, 4.726, 9.829], [1.044, 10.649, 12.535], [13.733, 4.877, 4.414], [9.843, 14.679, 5.255], [14.276, 15.116, 3.664], [10.86, 12.698, 11.015], [3.415, 10.478, 10.227], [2.093, 15.008, 12.088], [11.581, 6.288, 12.898], [14.735, 10.868, 5.509], [15.053, 0.588, 8.815], [11.204, 12.292, 4.806], [10.929, 11.577, 7.509], [2.685, 4.603, 4.409], [14.906, 0.662, 11.565], [10.34, 4.324, 7.332], [13.05, 10.361, 1.48], [12.499, 1.977, 14.851], [10.35, 5.816, 10.297], [13.054, 3.884, 12.661], [8.285, 1.912, 14.87], [12.215, 2.55, 8.388], [2.691, 14.222, 3.96], [2.043, 13.244, 7.53], [4.055, 7.441, 6.778], [5.634, 3.997, 13.248], [7.994, 8.396, 11.177], [3.831, 5.386, 8.669], [6.336, 15.266, 12.585], [2.394, 3.897, 13.079]]}}, "notes_on_the_results": {"why_null": "Values of youngs_modulus_gpa, bulk_modulus_gpa and shear_modulus_gpa that aren't known to be sound are left out."}, "run_times": ["melt and quench on a learned NEP in LAMMPS, and an anneal on PET-MAD-S 1.6, of which only 4 hot melts are used here, 6 runs (100 atoms): 1,014 to 1,078 s each on 4 vCPUs (AMD EPYC).", "r²SCAN+rVV10 dynamics in the DFT code, for one of a quench's four stages, 16 runs (100 atoms): 185 to 242 s each on one H100.", "r²SCAN+rVV10 relaxation, 4 runs (100 atoms): 129 to 246 s each on 8 vCPUs (AMD EPYC, Intel Xeon).", "r²SCAN optical spectrum and HSE06 levels in the DFT code, 4 runs (100 atoms): 179 to 404 s each on 16 vCPUs (AMD EPYC, Intel Xeon).", "r²SCAN+rVV10 elastic constants in the DFT code, with the ions' moves proposed by the learned potential PET-MAD-S 1.6, 4 runs (100 atoms): 253 to 541 s each on 16 vCPUs (AMD EPYC, Intel Xeon).", "r²SCAN response to a field in the DFT code, 2 runs (100 atoms): 29 to 41 s each on one H100.", "r²SCAN+rVV10 force constants in the DFT code, along moves proposed by the learned potential PET-MAD-S 1.6, 2 runs (100 atoms): 123 to 183 s each on 16 vCPUs (AMD EPYC)."]}